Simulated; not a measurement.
{"formula": "Ba2MgIn", "space_group": "Imm2", "property": "magnetic ground state among collinear orders", "method": {"name": "r²SCAN", "program": "dft", "known_error": "On metals with no moment on V to Ni or in an f shell in our tests, it told rightly whether a magnet has a net moment or is an antiferromagnet in 4 of 7, gave moments to 7 of 18 that have no magnetic order, and made weak magnets' moments several times too large. Its competing phases and elements may have used any of our builds. Put on one zero, their energies agreed within 0.13 meV per atom in nine of ten, but about one magnetic run in fifty ended in another state."}, "notes": ["The moments are spins alone, and a site's is that within a sphere whose radius is about 0.4 of its atom's shortest bond.", "A label such as Ba1 counts that element's sites, in the structure's order.", "The polarisation is averaged over about 0.1 eV."], "caution": "Some of these results are doubtful; see the notes after them.", "structure": {"cell": {"a": 4.181, "b": 6.03, "c": 12.359}, "sites": [["Ba", "2a", 0, 0, 0], ["Ba", "2b", 0, 0.5, 0.1908], ["Mg", "2a", 0, 0, 0.415], ["In", "2b", 0, 0.5, 0.7469]], "relaxed_in": "r²SCAN", "starting_structure": "a calculated one from the Alexandria database"}, "values": {"magnetic_order": "ferrimagnetic", "kind_of_order_is_decided_in_this_method": true, "net_moment_μB_per_formula_unit": 0.1, "magnetisation_T": 0.007, "site_moments_μB": {"Ba1": 0.07, "In": -0.04}, "spin_polarisation_at_fermi_level_percent": 22, "list_of_orders": [{"order": "weak moments", "energy_meV_per_magnetic_atom": 0}, {"order": "no moments", "energy_meV_per_magnetic_atom": 5.7}]}, "ground_state": {"method": "r²SCAN", "program": "dft", "energy_above_hull_meV_per_atom": 73}, "notes_on_the_results": {"notes": ["By their coarse meshes of k-points, the list's energies can be several meV off.", "The crystal lies 73 meV per atom above another structure of this formula, one from Alexandria in space group Cmcm.", "Spins are opposed in all of the Ba1–In pairs at 3.70 Å and in none of the Ba1–Ba1 pairs at 4.18 Å. DFT often gives a metal weak moments that the real one lacks, so this one's may not be real.", "This is the lowest state found from seven collinear starts. The list's distances and energies, per magnetic atom, are from rougher runs with fewer k-points, on the structure to which parallel spins first relaxed. With the two compared states relaxed and with the full k-points, the best other state whose large spins aren't parallel, which has no moments, lies 4.1 meV per magnetic atom higher. The atoms that count as magnetic here are half of the Ba and all of the In."]}}